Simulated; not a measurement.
{"formula": "RbFeMo2O8", "space_group": "P-3m1", "property": "relaxed structure and ground state", "method": {"name": "revPBE", "program": "dft", "in_general": "The crystal is relaxed with density functional theory in a plane-wave PAW code, using revPBE, a GGA functional, with spin. DFT starts from a learned potential's guess (PET-MAD or PET-OMat) where that lies near the starting structure, and from the starting structure too where the guess goes far. A few collinear magnetic orders are tried wherever a moment survives, and the relaxation keeps the starting symmetry unless such an order lowers it. All this is at 0 K, for perfectly ordered crystals, without zero-point energy, spin–orbit coupling, a Hubbard U or long-range dispersion forces."}, "caution": "Some of these results are doubtful; see the notes after them.", "values": {"volume_Å3_per_atom": 20.16, "density_g_per_cm3": 3.17, "formation_energy_eV_per_atom": -1.827, "band_gap_eV": 1.3, "least_direct_gap_eV": 1.31, "magnetic_order": "antiferromagnetic", "net_spin_moment_μB_per_formula_unit": 0.0, "largest_atomic_spin_moment_μB": 3.83}, "structure": {"cell": {"a": 5.794, "c": 8.322}, "sites": [["Rb", "1a", 0, 0, 0], ["Fe", "1b", 0, 0, 0.5], ["Mo", "2d", "1/3", "2/3", 0.2899], ["O", "2d", "1/3", "2/3", 0.0808], ["O", "6i", 0.1631, 0.8369, 0.3561]], "relaxed_in": "revPBE", "starting_structure": "a calculated one from the Materials Project", "before_relaxation": {"space_group": "P-3m1", "cell": {"a": 5.788, "c": 7.877}, "sites": [["Rb", "1a", 0, 0, 0], ["Fe", "1b", 0, 0, 0.5], ["Mo", "2d", "1/3", "2/3", 0.2791], ["O", "2d", "1/3", "2/3", 0.0568], ["O", "6i", 0.1614, 0.8386, 0.3486]]}}, "notes_on_the_results": {"notes": ["Relaxed RbFeMo₂O₈: space group P-3m1, 12 atoms in the primitive cell, 20.16 Å³ per atom, 3.17 g/cm³", "Neighbours: Rb has 12 O (6 at 3.39 and 6 at 3.41 Å). Fe has 6 O at 2.03 Å [FeO₆ octahedron]. Mo has 4 O (1 at 1.74 and 3 at 1.79 Å) [MoO₄ tetrahedron]. O1 has 1 Mo at 1.74 Å and 3 Rb at 3.41 Å. O2 has 1 Mo at 1.79 Å, 1 Fe at 2.03 Å (Mo–O–Fe 162°) and 1 Rb at 3.39 Å. The shortest Fe–Mo distance is 3.77 Å.", "Formation energy: −1.827 eV per atom, from bcc Rb (space group Im-3m), ferromagnetic bcc Fe (space group Im-3m), bcc Mo (space group Im-3m) and O₂ molecules.", "Magnetism: antiferromagnetic, with no net moment. Spins are opposed in 2/3 of the Fe–Fe pairs at 5.79 Å and in all at 8.32 Å. The spins form alternating (011) layers, 4.3 Å apart. The moments within atomic spheres, whose radii are about 0.4 of each atom's shortest bond and so grow with it, are Fe ±3.83, O2 ±0.07 μB.", "This is the lowest state found from five collinear starts. On the structure relaxed from parallel spins, rougher runs with fewer k-points give the states these energies in meV per Fe, by the share of Fe–Fe pairs that are opposed: this order (2/3 at 5.79 Å and all at 8.32 Å), −9.9; 2/3 at 5.79 Å and none at 8.32 Å, −9.7; none at 5.79 Å and all at 8.32 Å, 0.0; parallel, 0. With the full k-points, and relaxed only where that promised a gain, this state lies 9.7 meV per Fe below parallel spins. Relaxing this order promised next to no gain, so its structure is the one to which the parallel start relaxed. The list leaves out the state without moments, which lies at +1498.", "By our own fit to the orders' energies, the Fe–Fe pairs at 5.79 Å favour opposed spins, yet this order has 1/3 of them parallel. So a non-collinear order, which this search leaves out, is likely to be lower.", "Band gap (revPBE): 1.30 eV, indirect. The least direct gap is 1.31 eV. That is in the zone of the magnetic cell, which is twice as large as the crystal's primitive cell and folds its bands."]}, "run_times": {"this_calculation": ["revPBE single point, 9 runs: from 5 s (12 atoms, 36 k-points, light settings) to 22 s (24 atoms, 24 k-points, spin-polarised, light settings) on 4 vCPUs, summing to 1.9 min.", "revPBE single point (24 atoms, 144 k-points, spin-polarised): 18 s on 16 vCPUs (Intel Xeon).", "revPBE relaxation (12 atoms, 100 k-points, spin-polarised, 9 steps): 23 s on 4 vCPUs (AMD EPYC).", "revPBE relaxation (12 atoms, 100 k-points, spin-polarised, 2 steps): 7 s on 16 vCPUs (Intel Xeon).", "revPBE single point with band energies, 3 runs (24 atoms, 144 k-points, spin-polarised): from 19 s (bands at 10 k-points) to 30 s (bands at 63 k-points) on 16 vCPUs, summing to 70 s.", "Together these used 34 vCPU-minutes."]}}